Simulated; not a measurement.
{"formula": "Pd3Sn2As", "space_group": "Cmc2_1", "property": "electric field gradients and quadrupole couplings", "method": {"name": "r²SCAN", "program": "dft", "known_error": "In our tests on 74 crystals, 83 quadrupole couplings of various elements lay typically 10% from the measured ones, and within 25% four times in five, though small ones can be far off."}, "notes": ["The gradients are for atoms at rest. Vzz is the tensor's principal value of largest size. A coupling is the size of eQVzz/h, for the isotope's tabulated quadrupole moment Q (Stone, IAEA, INDC(NDS)-0833, 2021). A site's number counts its element's sites in the structure's order.", "Spin–orbit coupling is left out, which can move the gradients at and beside Sn. In our tests it moved some heavy elements' by next to nothing, and Bi's in Bi₂Se₃ by over half."], "caution": "Some of these results are doubtful; see the notes after them.", "values": {"sites": {"Pd1": {"Vzz_1e21_V_per_m2": null}, "Pd2": {"Vzz_1e21_V_per_m2": null}, "Sn": {"Vzz_1e21_V_per_m2": -16.8, "asymmetry": 0.96}, "As": {"Vzz_1e21_V_per_m2": -7.6, "asymmetry": 0.31, "Vzz_axis": "towards a neighbouring Pd", "isotope": "75As", "quadrupole_coupling_size_MHz": 57.2, "highest_NQR_line_MHz": 29.1}}}, "structure": {"cell": {"a": 11.662, "b": 6.879, "c": 5.668}, "sites": [["Pd", "4a", 0, 0.0467, 0], ["Pd", "8b", 0.1349, 0.4597, 0.0095], ["Sn", "8b", 0.1761, 0.1655, 0.7159], ["As", "4a", 0, 0.3005, 0.3102]], "relaxed_in": "r²SCAN", "starting_structure": "a calculated one, made by putting other elements into a structure from the Materials Project or the Crystallography Open Database and relaxing it with the learned potential PET-OMat"}, "ground_state": {"method": "r²SCAN", "program": "dft", "energy_above_hull_meV_per_atom": 27, "magnetic_order": "none"}, "notes_on_the_results": {"notes": ["In 10²¹ V/m², Vzz comes out as −2.44 (asymmetry 0.63) at Pd1 and −3.42 (asymmetry 0.91) at Pd2. That isn't given as a value, since it's what is left of large parts that cancel, on which our codes have disagreed.", "By Löwdin's projections, As's p orbital along the axis of Vzz holds 1.25 electrons, and the two across it 1.15 each on average. These counts move charge from anions to cations, so they compare only between sites with like neighbours, and to about 0.03 electron. In our tests an imbalance of under 0.2 electron followed the gradient poorly.", "At Sn, a coarser mesh of k-points may change the gradient by up to a quarter, or by 0.04 × 10²¹ V/m² where it is small.", "Where the asymmetry is near 1, Vzz's sign and axis say little."]}, "run_times": {"this_property": ["r²SCAN single point with electric field gradients (12 atoms, 864 k-points): 34 s on 16 vCPUs (AMD EPYC).", "r²SCAN single point with electric field gradients (12 atoms, 360 k-points): 53 s on 4 vCPUs (AMD EPYC).", "r²SCAN single point (12 atoms, 360 k-points): 78 s on 4 vCPUs (AMD EPYC).", "Together these used 18 vCPU-minutes."]}}